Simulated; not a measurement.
{"formula": "Cu3NbTe2Se2", "space_group": "Cmm2", "property": "Raman spectrum", "method": {"name": "harmonic modes at Γ, from force constants by displacements in r²SCAN+rVV10, and Born charges and Raman tensors by perturbation theory in r²SCAN, with Placzek's formula for a powder's areas at 532 nm and 300 K, off resonance", "program": "The DFT code, with our own scripts for the modes, their symmetries and their areas", "known_error": "In our tests on 40 insulators, half of 110 measured Raman lines were met within 1.4%, and nine in ten within 7%; the line of largest area was the one that is measured strongest in 8 of 10 crystals (whose spectra we took from memory), and no efficiency was set against a measured one."}, "notes": ["Strongest means of largest area. Widths aren't calculated, and a narrow line may stand taller.", "Only a few kinds of bond are examined in naming a mode's motion, so it may also stretch others.", "Polar modes are given at their transverse frequencies, with only the Raman area that is scattered within about 15 cm⁻¹ of those. Their longitudinal and oblique waves scatter at other frequencies, and are left out of the lines, the total and the shares.", "Copper's filled 3d levels lie too high in r²SCAN, which often makes the gap far too narrow, so the electrons' response may be several times too large.", "Stability away from Γ wasn't calculated.", "The values leave out spin–orbit coupling.", "The remaining notes are on the crystal's structure and ground state.", "r²SCAN+rVV10 puts Cu's and Ag's filled d levels too high, so such a compound's gap is typically 0.6 to 1.1 eV too narrow, and can close."], "caution": "Some of these results are doubtful; see the notes after them.", "values": {"lines_allowed_by_symmetry": 21, "strongest_line_cm-1": 207, "strongest_line_percent_of_area": 54, "strongest_line_efficiency_1e-9_per_cm_per_sr": 7400, "total_efficiency_1e-9_per_cm_per_sr": 14000, "lines": [{"frequency_cm-1": 67, "symmetry": "B1", "area_percent_of_strongest": "<1", "kinetic_energy_and_motion": "Te 50%, Cu 40%"}, {"frequency_cm-1": 70, "symmetry": "A2", "area_percent_of_strongest": 2, "kinetic_energy_and_motion": "Cu 45%, Te 39%, Se 16%"}, {"frequency_cm-1": 73, "symmetry": "B2", "area_percent_of_strongest": "<1", "kinetic_energy_and_motion": "Cu 54%, Se 29%, Te 16%"}, {"frequency_cm-1": 118, "symmetry": "B1", "area_percent_of_strongest": 4, "kinetic_energy_and_motion": "Te 51%, Se 21%, Cu 20%"}, {"frequency_cm-1": 121, "symmetry": "B2", "area_percent_of_strongest": 13, "kinetic_energy_and_motion": "Se 46%, Nb 28%, Te 20%"}, {"frequency_cm-1": 121, "symmetry": "A1", "area_percent_of_strongest": 23, "kinetic_energy_and_motion": "Te 60%, Se 18%"}, {"frequency_cm-1": 140, "symmetry": "B2", "area_percent_of_strongest": "<1", "kinetic_energy_and_motion": "Cu 92%; stretches Cu–Se"}, {"frequency_cm-1": 143, "symmetry": "A1", "area_percent_of_strongest": 2, "kinetic_energy_and_motion": "Cu 88%"}, {"frequency_cm-1": 143, "symmetry": "B1", "area_percent_of_strongest": 3, "kinetic_energy_and_motion": "Cu 85%"}, {"frequency_cm-1": 148, "symmetry": "A2", "area_percent_of_strongest": 14, "kinetic_energy_and_motion": "Te 59%, Se 22%, Cu 19%"}, {"frequency_cm-1": 153, "symmetry": "A1", "area_percent_of_strongest": 13, "kinetic_energy_and_motion": "Te 46%, Se 41%"}, {"frequency_cm-1": 167, "symmetry": "B2", "area_percent_of_strongest": "<1", "kinetic_energy_and_motion": "Cu 62%, Te 25%"}, {"frequency_cm-1": 173, "symmetry": "B1", "area_percent_of_strongest": "<1", "kinetic_energy_and_motion": "Cu 63%, Te 29%"}, {"frequency_cm-1": 175, "symmetry": "A2", "area_percent_of_strongest": 2, "kinetic_energy_and_motion": "Se 62%, Cu 36%; stretches Cu–Se"}, {"frequency_cm-1": 179, "symmetry": "B2", "area_percent_of_strongest": "<1", "kinetic_energy_and_motion": "Cu 53%, Se 45%; stretches Cu–Se"}, {"frequency_cm-1": 185, "symmetry": "A1", "area_percent_of_strongest": 2, "kinetic_energy_and_motion": "Cu 56%, Se 40%; stretches Cu–Se"}, {"frequency_cm-1": 189, "symmetry": "B1", "area_percent_of_strongest": "<1", "kinetic_energy_and_motion": "Cu 58%, Se 39%; stretches Cu–Se"}, {"frequency_cm-1": 207, "symmetry": "A1", "area_percent_of_strongest": 100, "kinetic_energy_and_motion": "Te 47%, Se 43%"}, {"frequency_cm-1": 272, "symmetry": "B1", "area_percent_of_strongest": "<1", "kinetic_energy_and_motion": "Nb 65%, Te 27%"}, {"frequency_cm-1": 297, "symmetry": "A1", "area_percent_of_strongest": 3, "kinetic_energy_and_motion": "Nb 54%, Se 35%; stretches Nb–Se"}, {"frequency_cm-1": 309, "symmetry": "B2", "area_percent_of_strongest": "<1", "kinetic_energy_and_motion": "Nb 54%, Se 41%; stretches Nb–Se"}], "optical_modes_by_where_symmetry_allows_them": {"Raman": "3A2", "Raman and infrared": "6A1 + 6B1 + 6B2"}, "mean_electronic_permittivity": 8.32}, "structure": {"cell": {"a": 8.076, "b": 8.251, "c": 5.742}, "sites": [["Cu", "2a", 0, 0, 0], ["Cu", "4c", 0.25, 0.25, 0.4865], ["Nb", "2a", 0, 0, 0.4936], ["Te", "4d", 0.2685, 0, 0.7588], ["Se", "4e", 0, 0.2421, 0.2472]], "relaxed_in": "r²SCAN+rVV10", "starting_structure": "a calculated one from the Materials Project"}, "ground_state": {"method": "r²SCAN+rVV10", "program": "dft", "energy_above_hull_meV_per_atom": 2, "magnetic_order": "none"}, "notes_on_the_results": {"notes": ["In the vibration at 207 cm⁻¹, with the largest move of an atom taken as 0.1 Å, the first-order changes of length include +0.01 to +0.02 Å for Cu–Se (2.44 to 2.45 Å long), +0.07 Å for Nb–Se (2.45 Å long), +0.04 to +0.06 Å for Cu–Te (2.57 to 2.59 Å long) and +0.11 Å for Nb–Te (2.65 Å long).", "For the three strongest lines, the sites with at least 15% of the kinetic energy are: Te (47%) and Se (43%) in the A1 line at 207 cm⁻¹; Te (60%) and Se (18%) in the A1 line at 121 cm⁻¹; Te (59%), Se (22%) and Cu2 (19%) in the A2 line at 148 cm⁻¹. An element's sites are numbered in the structure's order.", "With a least direct gap of only 1.54 eV in r²SCAN+rVV10, the Raman strengths are rough, and in our test a gap of 1.2 eV gave ZnO the wrong strongest line. They grow fast as a gap narrows, so any error in the gap shows in them, and a laser of 2.33 eV that is near the real gap, or above it, gives other strengths, by resonance."]}, "run_times": {"this_property": ["r²SCAN+rVV10 finite-difference Γ-point phonons with their ground state (8 atoms, 96 k-points): 61 s on 16 vCPUs (AMD EPYC).", "r²SCAN DFPT permittivity and Born charges with their ground state (8 atoms, 96 k-points, further k-points of its own for the field's response): 31 s on 16 vCPUs (AMD EPYC).", "r²SCAN DFPT Raman tensors and χ⁽²⁾ with their ground state (8 atoms, 4×4×4 k-mesh, 7×7×7 k-mesh for the density and further k-points of its own for the field's response): 2.9 min on 16 vCPUs (AMD EPYC).", "Together these used 71 vCPU-minutes."]}}